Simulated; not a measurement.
{"formula": "Sc2MgHf", "space_group": "R3m", "property": "magnetic ground state among collinear orders", "method": {"name": "r²SCAN", "program": "dft", "known_error": "On metals with no moment on V to Ni or in an f shell in our tests, it told rightly whether a magnet has a net moment or is an antiferromagnet in 4 of 7, gave moments to 7 of 18 that have no magnetic order, and made weak magnets' moments several times too large. Its competing phases and elements may have used any of our builds. Put on one zero, their energies agreed within 0.13 meV per atom in nine of ten, but about one magnetic run in fifty ended in another state."}, "notes": ["The moments are spins alone, and a site's is that within a sphere whose radius is about 0.4 of its atom's shortest bond.", "A label such as Sc1 counts that element's sites, in the structure's order.", "The values with spin–orbit coupling rest on a further run, with no atom moved and the spins started along c. All the others leave it out."], "caution": "Some of these results are doubtful; see the notes after them.", "values": {"magnetic_order": "antiferromagnetic", "kind_of_order_is_decided_in_this_method": false, "net_moment_μB_per_formula_unit": 0.0, "site_moments_μB": {"Sc1": [0.32, -0.32], "Sc2": [0.24, -0.24], "Hf": [0.06, -0.06]}, "with_spin_orbit": {"sizes_of_spin_moments_μB": {"Sc": 0.27}}, "without_it_on_the_same_k_points": {"sizes_of_spin_moments_μB": {"Sc": 0.27}}, "list_of_orders": [{"order": "the ground state's order (spins opposed in all of the Sc1–Sc2 pairs at 5.53 Å)", "energy_meV_per_magnetic_atom": -4.9}, {"order": "parallel spins (0.2 μB on only half of the Sc)", "energy_meV_per_magnetic_atom": 0}, {"order": "no moments", "energy_meV_per_magnetic_atom": 12.3}]}, "structure": {"cell": {"a": 3.222, "c": 31.744}, "sites": [["Sc", "3a", 0, 0, 0], ["Sc", "3a", 0, 0, 0.1741], ["Mg", "3a", 0, 0, 0.4207], ["Hf", "3a", 0, 0, 0.5866]], "relaxed_in": "r²SCAN", "starting_structure": "a calculated one from the Alexandria database"}, "ground_state": {"method": "r²SCAN", "program": "dft", "energy_above_hull_meV_per_atom": 69}, "notes_on_the_results": {"notes": ["By their coarse meshes of k-points, the list's energies can be several meV off.", "Another structure of this formula, one from OQMD in space group P4/mmm, lies 65 meV per atom below the crystal.", "The magnetic order is undecided, since the lowest states are too close to rank with confidence. One of them has a net moment of 0.7 μB per formula unit, and the values are for another. Spins are parallel out to 5.39 Å, and opposed in all of the Sc1–Sc2 pairs at 5.53 Å and in none of the Sc1–Sc1 pairs at 5.58 Å. The spins form (001) layers 5.0 to 5.5 Å apart, two up and two down. DFT often gives a metal weak moments that the real one lacks, so this one's may not be real.", "This is the lowest state found from five collinear starts. The list's distances and energies, per Sc, are from rougher runs with fewer k-points, on the structure relaxed from parallel spins. With the full k-points, and relaxed only where that promised a gain, this state lies 3.6 meV per Sc below parallel spins. Relaxing this order promised next to no gain, so its structure is the one to which the parallel start relaxed."]}}